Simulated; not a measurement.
{"formula": "NiAu3As8", "space_group": "R-3", "property": "Mössbauer parameters", "of": {"nucleus": "197Au"}, "method": {"name": "r²SCAN", "program": "dft", "known_error": "Those of linear gold(I) were 11 to 38% too small, and those of square-planar gold(III) up to 1.9 mm/s off, most of all where the measured one is near zero."}, "notes": ["Spin–orbit coupling is left out, which can move the gradients at and beside Au. In our tests it moved some heavy elements' by next to nothing, and Bi's in Bi₂Se₃ by over half.", "The line was fitted to shifts from −1.47 to +2.45 mm/s, so one outside that range may be further off."], "values": {"sites": {"Au": {"isomer_shift_mm_per_s": null, "quadrupole_splitting_mm_per_s": -0.23, "Vzz_1e21_V_per_m2": -2.16, "asymmetry": 0.35, "Vzz_axis": "towards a neighbouring As"}}}, "structure": {"cell": {"a": 8.65, "c": 10.604}, "sites": [["Ni", "3a", 0, 0, 0], ["Au", "9e", 0.5, 0, 0], ["As", "6c", 0, 0, 0.386], ["As", "18f", 0.0154, 0.2443, 0.8777]], "relaxed_in": "r²SCAN", "starting_structure": "a calculated one, made by putting other elements into a structure from the Materials Project or the Crystallography Open Database and relaxing it with the learned potential PET-OMat"}, "ground_state": {"method": "r²SCAN", "program": "dft", "energy_above_hull_meV_per_atom": 38, "magnetic_order": "none"}, "notes_on_the_results": {"notes": ["The parameters are for atoms at rest. Velocities are for the γ ray of 77.3 keV. The splitting has the sign of eQVzz, for the ground level's tabulated quadrupole moment Q of +547 mb (Stone, IAEA, INDC(NDS)-0833, 2021).", "At Au the isomer shift comes out as +2.58 mm/s.", "At Au, a coarser mesh of k-points changes the quadrupole splitting by 0.01 mm/s.", "By Löwdin's projections in the DFT code, Au's d orbitals hold 9.42 electrons, and dxy + dx²−y² − (dxz + dyz)/2 − dz² is +0.02, with z along the axis of Vzz. These counts move charge from anions to cations, so they compare only between sites with like neighbours, and to about 0.03 electron. A positive imbalance makes Vzz more positive, but uneven p orbitals, which aren't counted, often outweigh it.", "The isomer shift is against a source in Pt, from the density at the nucleus by a straight line that is fitted to the measured shifts of 12 sites. It misses those by nearly a fifth of their range, so the shift isn't given as a value."]}, "run_times": {"this_property": ["r²SCAN single point with electric field gradients (12 atoms, 864 k-points): 1.7 min on 4 vCPUs (Intel Xeon).", "r²SCAN single point with electric field gradients on a coarser k-mesh as a check (12 atoms, 432 k-points): 90 s on 4 vCPUs (Intel Xeon).", "r²SCAN single point (12 atoms, 432 k-points): 20 s on 16 vCPUs (AMD EPYC).", "Together these used 18 vCPU-minutes."]}}